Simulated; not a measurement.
{"formula": "TiOCl", "space_group": "Pmmn", "property": "the elastic constants, and the bulk, shear and Young's moduli", "method": {"name": "small strains, starting from the crystal as relaxed in vdW-DF3-opt2", "program": "VASP 6.6.1", "run_in": "vdW-DF3-opt2", "as_run": ["VASP strained the relaxed crystal, in vdW-DF3-opt2."], "by_quantity": ["bulk modulus: vdW-DF3-opt2, Hill's mean"], "in_general": "The cell is strained slightly along each independent direction, its atoms are relaxed, and the elastic constants are read from the stresses, in the ground state's own method and magnetic order. The moduli are Hill's means for a dense polycrystal at 0 K. They say how a perfect crystal gives at first, and nothing of when it yields or breaks. Our DFT code, VASP or ABINIT gives the forces and stresses, and our own scripts fit the constants to them. Outside our DFT code they also relax the atoms, and they correct VASP's stress for its cutoff."}, "notes": ["VASP strained the relaxed crystal, in vdW-DF3-opt2."], "caution": "Some of these results are doubtful; see the notes after them.", "structure": {"origin_choice": 2, "cell": {"a": 3.229, "b": 3.992, "c": 7.442}, "sites": [["Ti", "2a", 0.25, 0.25, 0.0927], ["O", "2b", 0.25, 0.75, 0.0807], ["Cl", "2b", 0.25, 0.75, 0.6672]], "relaxed_in": "vdW-DF3-opt2", "starting_structure": "a measured one from the Crystallography Open Database"}, "values": {"bulk_modulus_in_GPa": 43, "shear_modulus_in_GPa": 33, "Young's_modulus_in_GPa": 78}, "notes_on_the_results": {"notes": ["Elastic constants in GPa (atoms relaxed under strains of about 2%, x along a and y in the plane of a and b): C₁₁ = 152, C₁₂ = 5.2, C₁₃ = 17.7, C₂₂ = 238, C₂₃ = 17.6, C₃₃ = 32.4, C₄₄ = 17.2, C₅₅ = 16.6, C₆₆ = 45.1.", "A polycrystal, by Hill's mean: bulk modulus 43.0 GPa, shear modulus 32.5 GPa, Young's modulus 77.9 GPa, Poisson's ratio 0.20. The crystal is so anisotropic that the mean is only a rough guide, since Reuss's and Voigt's bounds put the bulk modulus between 30.0 and 55.9 GPa and the shear modulus between 23.8 and 41.2 GPa.", "A strain moves atoms by up to 0.07 Å, so a constant may depend on the strain's size."]}, "run_times": {"this_calculation": ["The learned potential PET-OMat, finite-difference Hessian to precondition DFT's relaxation, 7 runs (6 atoms): 9 to 18 s each on 4 vCPUs (Intel Xeon), summing to 86 s.", "VASP, vdW-DF3-opt2 relaxation in a fixed cell for the elastic constants, 7 runs (6 atoms, 3,213 k-points): from 6.8 min (2 steps) to 52 min (6 steps) on 16 vCPUs, summing to 3.7 h.", "VASP, vdW-DF3-opt2 single point for the elastic constants (6 atoms, 3,213 k-points): 3.6 min on 16 vCPUs (AMD EPYC).", "Together these used 60 vCPU-hours."]}}